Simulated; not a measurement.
{"formula": "Ti4Mo2C3As3", "space_group": "C2/c", "property": "orbital make-up of the electronic states", "method": {"name": "r²SCAN, with Löwdin's projections of the states", "program": "our DFT code", "known_error": "In our tests on 61 crystals, our DFT code and VASP agreed within 0.05 eV on a centre and 1 point on a share nine times in ten, but another choice of orbitals often changes a share by 10 to 60% of itself, and typically moves a centre by 0.1 eV, or by 0.3 for an early metal's d and 0.7 for a metal's p."}, "notes": ["Our DFT code projects the states on free atoms' orbitals, made orthogonal by Löwdin's method, and our own script averages over energy, so counts and shares are approximate.", "A shell's centre is the mean energy of the middle 80% of its filled states, over all its element's atoms, and its marks are the means around their 10% and 90% points. Its count includes its share of the bonds, so a formally empty shell has one too.", "Energies are from the Fermi level, and states are counted down to −17 eV. A shell may have gaps between its marks, so its centre is a mean and needn't be a level. Weight in a distant band can pull a mark far out, and the centre too.", "Densities of states are of both spins, and are converged to about 5%, except beside narrow peaks and in dips. Those at the Fermi level are averaged over about 0.1 eV, so beside a steep edge they take in its tail.", "The rest of the states lies in shells that aren't named, such as most elements' outer s, or in no orbital, as between the atoms. Most metals' empty p shells aren't projected on, so their neighbours' counts and shares take in part of that weight."], "values": {"filled_shells": {"Ti 3d": {"electrons_per_atom": 2.9, "centre_eV": -2.93, "lower_mark_eV": null, "upper_mark_eV": -0.6}, "Mo 4d": {"electrons_per_atom": 5.1, "centre_eV": -3.56, "lower_mark_eV": null, "upper_mark_eV": -0.8}, "C 2p": {"electrons_per_atom": 3.3, "centre_eV": -4.21, "lower_mark_eV": -5.9, "upper_mark_eV": -2.5}, "As 4s": {"electrons_per_atom": 1.6, "centre_eV": -11.63, "lower_mark_eV": -13.1, "upper_mark_eV": -8.5}, "As 4p": {"electrons_per_atom": 3.7, "centre_eV": -3.75, "lower_mark_eV": -6.2, "upper_mark_eV": -1.1}}, "states_at_the_fermi_level_per_eV_per_atom": 0.32, "mean_states_per_eV_per_atom_in_ranges_from_the_fermi_level": {"−1.5 to 0 eV": 0.43, "−0.3 to 0 eV": 0.26, "0 to 0.3 eV": 0.34, "0 to 1.5 eV": 0.49}, "shares_at_the_fermi_level_percent": {"Ti 3d": 56, "Mo 4d": 29, "As 4p": 7, "C 2p": 5, "As 4s": 1, "the rest": 3}, "states_at_the_fermi_level_per_eV_per_atom_of_its_element": {"Ti 3d": 0.54, "Mo 4d": 0.55, "C 2p": 0.06, "As 4s": 0.01, "As 4p": 0.094}}, "structure": {"cell": {"a": 9.686, "b": 5.609, "c": 12.1, "beta": 105.45}, "sites": [["Ti", "8f", 0.1157, 0.0816, 0.0973], ["Ti", "8f", 0.2167, 0.0846, 0.4027], ["Mo", "8f", 0.0566, 0.4145, 0.9122], ["C", "4c", 0.25, 0.25, 0], ["C", "8f", 0.0854, 0.2433, 0.4999], ["As", "4e", 0, 0.9132, 0.25], ["As", "8f", 0.1654, 0.418, 0.2508]], "relaxed_in": "r²SCAN", "starting_structure": "a calculated one from the Open Quantum Materials Database"}, "ground_state": {"method": "r²SCAN", "program": "our DFT code", "energy_above_hull_meV_per_atom": 0, "magnetic_order": "none"}, "notes_on_the_results": {"notes": ["Part of Ti 3d lies far down, among the s bands, which pull its lower mark down to −7.7 eV, so that isn't given as a value.", "Part of Mo 4d lies far down, among the s bands, which pull its lower mark down to −8.2 eV, so that isn't given as a value.", "Within 1.5 eV of the Fermi level the density of states, per eV and atom and averaged over about 0.1 eV, is highest (0.72) at the upper end of that range. Within 1.5 eV of the Fermi level it is lowest (0.24) at −0.25 eV."]}, "run_times": {"this_property": ["Our DFT code, r²SCAN single point with density of states (24 atoms, 192 k-points, 1,176-point k-mesh for the density of states): 1.8 min on 16 vCPUs (AMD EPYC)."]}}